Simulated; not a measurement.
{"step": "CH3NCH2* → CH2NCH2* + H*", "face": "NiSi(111)", "about": "Part of a network of reactions for the thermal atomic layer deposition of NiSi on itself. The slab was cut from the crystal at rev-vdW-DF2's lattice (a = 5.156, b = 3.364, c = 5.600 Å), and is 8.2 Å thick, with its lowest 57% of atoms held and Ni and Si outermost. In rev-vdW-DF2 it had the lowest surface energy, by only 1 to 3%, of 39 endings of 9 low-index faces that aren't polar, each in its smallest cell, at chemical potentials midway between those of the film's equilibria with its two neighbouring solids. In rev-vdW-DF2's tests of this slab with Cl, CO and an adatom, a finer k-mesh than the energies' moved an energy of adsorption by up to 0.01 eV (0.8%), a wider cell (where the site was the same) by 0.009 eV (0.7%), and more held layers by 0.03 eV (2.3%), where the percentages are of those energies' mean size.", "method": "Plane-wave PAW DFT in our DFT code. rev-vdW-DF2 made the structures and vibrations, from starts that learned potentials proposed, and r²SCAN+rVV10, optB88-vdW and RPBE are single points on those structures. optB88-vdW is close kin to rev-vdW-DF2, so their agreement shows little, and RPBE has no dispersion, so it binds large fragments too weakly. A star marks what is adsorbed. Each fragment is alone in its cell on a clean face, where a film that grows is crowded and rough. Energies are electronic, with no zero-point energy unless they say so. The slab is Ni42Si48, with its lowest 51 atoms held, in a cell of 1.16 nm² by 25 Å, with a dipole correction. Its k-mesh is 2×2 shifted for structures and 3×3 shifted for energies, which are extrapolated from a Gaussian smearing of 0.2 eV. Each energy had a search for lower electronic states. rev-vdW-DF2's also tested for a magnet, and the other methods have spin only where it found one. Wavenumbers are with the slab held still, so by the reduced mass the stretch of a bond to one of its atoms is too low, by up to about half where that atom is much the lighter. Reactants and products are each at their lowest found, and apart, from runs that aren't among those timed here. Free molecules and solids were relaxed in rev-vdW-DF2 too, in cells and meshes of their own, and each method has one cutoff for them and the slab. Atoms count as bonded within 1.22 times the sum of their covalent radii plus 0.1 Å, and hollows of different stacking aren't told apart.", "search": "The learned potential PET-MAD began 18 scans and 40 guesses with the bonds half made, and refined the lowest, which it also tried at 24 other places. Another learned potential climbed from 32 copies of the lowest tops. DFT tried 2 of the lowest paths, and a lower one may exist. Moves between sites and conformers are taken to be faster than the step. One calculator jumped between all these structures, which is the likely cause of any warning on its trajectory's energy.", "known_errors": ["Against 15 barriers of small molecules on Ru, Rh, Ir and NiAl, derived from measurements (three are those of functionals that match molecular beams, one of them RPBE), the mean absolute error was 0.41 eV (46% of the mean size) in rev-vdW-DF2, 0.50 (55%) in r²SCAN+rVV10, 0.35 (39%) in optB88-vdW and 0.16 (18%) in RPBE. On average rev-vdW-DF2 put the 7 from the gas 0.56 eV (77%) too low, the 5 splittings on the surface 0.29 eV (31%) too low and the 3 recombinations 0.28 eV (22%) too high. In rev-vdW-DF2, 29 differences between them of over 0.2 eV (0.87 on average) were 58% off, and 86% had the right sign. So rev-vdW-DF2 missed our pass mark (0.2 eV and 25%, with differences under 50% off and 85% right in sign). RPBE met it. Trends between faces are barely tested. No measured case had a halogen, a precursor or a large ligand, or was on Mo or a silicide.", "A random 162 steps were searched again on PET-MAD alone, about three times as hard and from another seed. In rev-vdW-DF2 its top was over 0.1 eV lower (about 14% of a typical barrier) in 24, and that much higher in 11. Only 10 of the lower ones were converged saddles that lead to the products, and those were at most 0.5 eV lower.", "As a test of the program alone, VASP made r²SCAN+rVV10 single points on the same structures for 1099 steps of smaller fragments without spin. Its barriers differed from our DFT code's by a mean 0.004 eV (0.6% of their mean size), and by at most 0.03."], "outcome": "The top is a saddle that was converged on DFT's forces, with a negative curvature along its mode. DFT relaxations from its two sides gave the structures before and after it. Those could stop at 0.05 eV/Å, so either may be a shelf and no true minimum.", "top_above_the_reactants_eV": {"rev-vdW-DF2": 1.07, "r²SCAN+rVV10": 1.1, "optB88-vdW": 1.06, "RPBE": 1.1, "range": "0.04 eV, 4% of their mean size (0.04 eV without RPBE)"}, "top_above_the_free_molecule_eV": {"rev-vdW-DF2": -1.37, "r²SCAN+rVV10": -1.65, "optB88-vdW": -1.35, "RPBE": -0.38, "range": "1.27 eV, 107% of their mean size (0.30 eV without RPBE)", "signs": "agree"}, "reaction_energy_eV": {"rev-vdW-DF2": -0.09, "r²SCAN+rVV10": -0.18, "optB88-vdW": -0.1, "RPBE": -0.07, "range": "0.11 eV, 100% of their mean size (0.09 eV without RPBE)", "signs": "agree"}, "rates": {"about": "By transition-state theory, at kT/h over the highest in free energy of the top and the two sides, with no tunnelling, diffusion or count of equivalent paths. Where two fragments meet, a constant is per site, and is to be multiplied by both coverages. The adsorbate's atoms vibrate harmonically on a rigid slab, with imaginary modes and those under 50 cm⁻¹ raised to that, which understates the entropy of what is loosely bound.", "°C": [200, 300, 400], "forward": {"rev-vdW-DF2_zero_point_change_to_the_top_eV": -0.14, "rev-vdW-DF2_prefactor_over_the_top_at_300_°C_per_s": "3.9e+12", "log10_rate_constant_per_s": {"rev-vdW-DF2": [2.6, 4.4, 5.6], "r²SCAN+rVV10": [2.3, 4.1, 5.4], "optB88-vdW": [2.7, 4.5, 5.7], "RPBE": [2.3, 4.1, 5.4], "range": [0.4, 0.4, 0.3], "range_without_RPBE": [0.4, 0.4, 0.3]}}, "backward": {"rev-vdW-DF2_zero_point_change_to_the_top_eV": -0.03, "rev-vdW-DF2_prefactor_over_the_top_at_300_°C_per_s": "1.2e+13", "log10_rate_constant_per_s": {"rev-vdW-DF2": [0.9, 3.1, 4.6], "r²SCAN+rVV10": [-0.4, 2.0, 3.7], "optB88-vdW": [0.9, 3.1, 4.6], "RPBE": [0.9, 3.0, 4.6], "range": [1.3, 1.1, 0.9], "range_without_RPBE": [1.3, 1.1, 0.9]}}, "from_the_gas": {"about": "Of an ideal gas that is trapped at every collision, and then either leaves or takes this step, on 15 sites a nm².", "collisions_per_site_and_s_at_10_Pa": [12000.0, 11000.0, 10000.0], "log10_chance_per_collision": {"rev-vdW-DF2": [0.0, 0.0, 0.0], "r²SCAN+rVV10": [0.0, 0.0, 0.0], "optB88-vdW": [0.0, 0.0, 0.0], "RPBE": [-1.2, -1.9, -2.4], "range": [1.2, 1.9, 2.4], "range_without_RPBE": [0.0, 0.0, 0.0]}}}, "in_rev-vdW-DF2": {"apart": {"CH3NCH2*": "C to 1 Si; N to 2 Si", "CH2NCH2*": "C to 1 Si (×2); N to 1 Si", "H*": "H to 1 Si"}, "along_the_path": {"before": {"eV_against_the_top_on_the_structures_mesh": -0.72, "parting_C5–H6_Å": 1.1, "bonded": "C to 1 Si; N to 2 Si"}, "top": {"eV_against_the_top_on_the_structures_mesh": 0.0, "parting_C5–H6_Å": 1.62, "bonded": "C to 1 Si; N to 1 Si; H to 1 Si"}, "after": {"eV_against_the_top_on_the_structures_mesh": -0.13, "parting_C5–H6_Å": 2.61, "bonded": "C to 1 Si; N to 1 Si; H to 1 Si"}}, "at_the_top": {"bonds_to_the_slab_Å": {"C1–Si(s)": [1.96], "N4–Si(s)": [1.87], "H6–Si(s)": [1.6]}, "own_bonds_Å": {"C1–H2": 1.1, "C1–H3": 1.1, "C1–N4": 1.46, "N4–C5": 1.32, "C5–H7": 1.09, "C5–H8": 1.09}, "bader_charge_e": -1.35, "bader_charges_e": {"C1": -0.29, "H2": 0.03, "H3": 0.04, "N4": -1.38, "C5": 0.54, "H6": -0.45, "H7": 0.08, "H8": 0.07}, "work_function_eV": {"clean": 4.92, "with_it": 4.15}, "largest_move_of_a_slab_atom_Å": 0.3, "wavenumbers_cm-1": "493i 162 219 242 339 411 501 587 621 705 893 907 1005 1111 1127 1222 1340 1393 1450 1585 2931 2990 3004 3108", "structure_Å": "C1 0.00 0.00 1.57; H2 0.76 -0.16 2.35; H3 -0.90 -0.59 1.82; N4 -0.34 1.42 1.47; C5 0.33 2.31 2.19; H6 1.75 2.53 1.45; H7 0.03 3.36 2.10; H8 0.82 1.98 3.10; Si(s) 0.72 -0.51 -0.17; Si(s) -1.05 1.86 -0.20; Si(s) 2.29 2.47 -0.06"}}, "notes": ["No barrier was sought between the gas and its adsorbed state."], "run_times": ["a search for a fragment's poses with the learned potential PET-MAD (98 atoms): 654 s on 16 vCPUs (AMD EPYC).", "a search for a step's saddles with the learned potential PET-MAD (98 atoms): 2,009 s on 16 vCPUs (AMD EPYC).", "rev-vdW-DF2 search for a saddle and its ends in our DFT code, with the learned potential PET-MAD choosing the steps, 2 runs (98 atoms): 816 to 993 s each on 16 vCPUs (AMD EPYC).", "rev-vdW-DF2 relaxation of a slab in our DFT code (90 atoms): 40 s on 16 vCPUs (AMD EPYC).", "rev-vdW-DF2 single point on a slab in our DFT code, with a search for lower electronic states, 3 runs (90 to 98 atoms): 27 to 466 s each on 16 vCPUs (AMD EPYC).", "r²SCAN+rVV10 single point on a slab in our DFT code, with a search for lower electronic states, 2 runs (90 to 98 atoms): 126 to 206 s each on 16 vCPUs (AMD EPYC).", "optB88-vdW single point on a slab in our DFT code, with a search for lower electronic states, 2 runs (90 to 98 atoms): 44 to 70 s each on 16 vCPUs (AMD EPYC).", "RPBE single point on a slab in our DFT code, with a search for lower electronic states, 2 runs (90 to 98 atoms): 29 to 72 s each on 16 vCPUs (AMD EPYC).", "searches for saddles and their ends with a learned potential, and not DFT (98 atoms): 23 s on one shared H100.", "rev-vdW-DF2 force constants of an adsorbate by finite differences in our DFT code, 2 runs (98 atoms): 496 to 701 s each on 16 vCPUs (AMD EPYC)."]}